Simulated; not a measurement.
{"material": "amorphous Sb₃₉Ag₅Se₅₆", "nominal_atomic_percent": {"Ag": 5.0, "Sb": 39.0, "Se": 56.0}, "how_its_cells_were_made": "The learned potential PET-MAD-S 1.6 cooled 6 melts of about 100 atoms (starting temperature 1100 to 1200 K) at 8.3 to 9.3 K/ps, under 1 GPa and with its pressure corrected to DFT's, to 45% of their starting temperature, and then to 300 K in a few ps. VASP, in r²SCAN+rVV10 without spin, then relaxed each glass's atoms and volume at 0 K. The melts were cooled under a load, which was chosen to bring six trial glasses near their measured densities. So fast a quench leaves more disorder than a real glass has, and the composition may really crystallise or unmix.", "cell": "Number 3 of 6. One cell's values scatter about the glass's.", "atoms_in_the_cell": {"Ag": 5, "Sb": 39, "Se": 56}, "structure": {"method": "A learned potential's quench, last relaxed in r²SCAN+rVV10 by our DFT code.", "cubic_cell_side_angstrom": 14.517, "positions_angstrom": {"Ag": [[11.44, 7.08, 1.6], [0.52, 0.04, 3.21], [5.34, 14.08, 6.73], [6.05, 0.98, 14.3], [8.93, 10.5, 6.25]], "Sb": [[3.98, 4.27, 13.72], [0.92, 13.21, 14.2], [2.0, 12.06, 10.24], [9.76, 1.8, 11.91], [7.12, 7.44, 12.96], [7.39, 13.38, 9.19], [14.14, 3.15, 11.01], [0.36, 6.39, 13.86], [8.69, 0.63, 5.64], [9.26, 5.44, 4.47], [13.73, 0.0, 8.63], [2.01, 8.21, 1.02], [11.24, 12.74, 12.53], [4.18, 6.93, 10.3], [13.12, 9.51, 6.13], [7.11, 11.54, 0.82], [3.55, 10.53, 3.22], [6.79, 2.63, 9.52], [9.52, 10.08, 3.44], [9.0, 4.49, 0.27], [4.0, 1.18, 11.39], [4.91, 0.24, 2.79], [10.25, 9.67, 13.99], [6.4, 5.11, 3.76], [1.05, 12.28, 5.92], [8.25, 6.27, 8.32], [14.48, 7.24, 9.7], [3.09, 2.11, 5.51], [4.15, 10.61, 13.08], [4.25, 10.16, 7.43], [0.6, 4.77, 6.8], [5.48, 6.95, 5.78], [0.14, 4.23, 2.8], [5.81, 7.29, 1.91], [11.32, 12.0, 8.8], [11.97, 5.11, 11.49], [9.31, 0.52, 1.66], [13.26, 10.34, 2.22], [12.07, 2.38, 5.12]], "Se": [[10.12, 3.77, 10.27], [0.41, 8.35, 3.02], [3.38, 6.4, 2.27], [2.94, 9.21, 9.47], [5.9, 5.28, 7.82], [1.28, 0.1, 10.24], [8.06, 13.75, 14.24], [0.97, 7.26, 7.31], [4.78, 1.53, 8.43], [1.24, 5.02, 10.19], [10.6, 11.76, 1.91], [9.44, 4.44, 6.82], [13.15, 2.52, 8.68], [6.63, 0.93, 11.56], [9.11, 11.71, 10.21], [4.38, 12.5, 11.32], [3.33, 12.59, 7.85], [11.13, 14.41, 5.42], [8.84, 0.98, 8.75], [5.93, 9.31, 3.62], [9.69, 7.51, 12.56], [13.12, 11.68, 4.74], [5.61, 1.65, 4.88], [13.27, 1.94, 2.82], [9.96, 3.01, 3.68], [0.29, 0.3, 6.26], [9.0, 8.36, 1.48], [7.31, 4.66, 12.86], [7.58, 2.53, 1.36], [11.61, 8.58, 3.84], [12.86, 13.04, 0.03], [13.08, 5.25, 0.97], [2.63, 1.69, 2.96], [10.96, 2.99, 13.91], [3.65, 7.04, 12.82], [7.88, 7.96, 6.33], [14.39, 11.16, 7.97], [2.57, 9.52, 5.52], [7.74, 12.77, 6.59], [3.59, 1.52, 14.02], [12.66, 8.87, 14.3], [4.54, 12.14, 0.69], [10.94, 9.64, 7.67], [1.35, 10.95, 13.02], [1.39, 4.02, 14.07], [12.7, 11.31, 10.91], [13.37, 5.29, 4.81], [12.23, 6.16, 9.1], [7.05, 10.51, 12.99], [4.27, 12.76, 4.43], [7.81, 13.86, 3.4], [4.25, 3.78, 11.14], [2.82, 4.71, 5.36], [11.89, 0.42, 11.27], [6.54, 8.05, 10.49], [1.08, 12.29, 2.11]]}}, "density": {"method": "The volume that VASP's r²SCAN+rVV10 gave after the learned potential's quench.", "known_error": "It was about 4% under the measured density in 32 chalcogenide glasses and films.", "g_per_cm3": 5.27}, "thermal_conductivity": {"method": "Calculated by the harmonic theory of Allen and Feldman, in r²SCAN+rVV10 without spin, by our plane-wave PAW DFT code. That relaxed the cell's atoms again at its volume, to 0.003 eV/Å, and found its force constants by perturbation theory, at 420 eV and Γ. They were interpolated to 4×4×4 wavevectors, with the long-ranged forces of the Born charges. A mode's diffusivity sums its couplings to the others by the heat flux, and we gave that sum's delta function a Gaussian's standard deviation of 0.32 meV, which is four spacings of the lower half of the modes. The modes have Bose–Einstein statistics, and the structure is frozen at every temperature. Anharmonicity, the long free paths of sound waves, any electrons' heat and a film's interfaces are left out.", "known_error": "It usually reads low, and it failed its check on changes. For about 35 chalcogenide glasses and films at room temperature, it gave a median of about 0.75 of the measured value, and 0.6 to 1.15 for eight in ten. Most bulk selenides read about 0.7, as did Ge₂Sb₂Te₅, the best-measured film, while one laboratory's films and two Te-rich glasses mostly read high. It followed the changes among bulk Ge–Ga–Se glasses, but among like tellurides it did worse than assuming none. Other temperatures are unchecked, and many such glasses soften or crystallise below 600 K.", "at_300_k_w_per_m_k": 0.172, "along_x_y_and_z_at_300_k_w_per_m_k": [0.179, 0.164, 0.171], "by_temperature_w_per_m_k": {"100 K": 0.153, "150 K": 0.164, "200 K": 0.168, "250 K": 0.17, "300 K": 0.172, "400 K": 0.173, "500 K": 0.173, "600 K": 0.174}}, "dielectric_response": {"method": "Perturbation theory in r²SCAN+rVV10 by our DFT code, on one shifted k-point, with the ions' part from the harmonic modes at Γ. One soft mode can dominate that part in a cell.", "known_error": "These weren't checked against measurements, and defect levels in a quenched cell's gap can inflate them. In 99 chalcogenide cells the electronic constant was a median 6% above that of a method in VASP, and the static one 9%. In this cell, the program warned that the k-points may be too few for this response.", "electronic_dielectric_constant": 10.5, "static_dielectric_constant": 27.7, "mean_born_charges_e": {"Ag": 1.08, "Sb": 2.88, "Se": -2.11}}, "run_times": ["r²SCAN+rVV10 relaxation, perturbation theory with a field and Allen–Feldman sums in our DFT code (100 atoms): 3,922 s on 16 vCPUs (AMD EPYC)."]}